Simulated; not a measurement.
{"series": "Ir(acac)* → Ir(CH3C(O)CC(CH3)O)* + H* (acac is acetylacetonate, C5H7O2), on the clean faces of conductors", "what_changes": "the face", "about": "These values are gathered from the members' own records, and the series may have further members that aren't given here. A pair of members is compared in the methods that have both. The methods disagree on it if two put it in opposite orders, each by more than any stated margin, and it's otherwise too close to tell if one is within that margin. Signs are counted likewise. A percentage is null where the mean size is within the margin. Agreement between methods doesn't show that they're right.", "quantities": [{"quantity": "the reaction's energy, in eV", "methods_and_checks": ["Plane-wave PAW DFT. rev-vdW-DF2 made the structures and vibrations, from starts that learned potentials proposed, and r²SCAN+rVV10, optB88-vdW and RPBE are single points on those structures. optB88-vdW is close kin to rev-vdW-DF2, so their agreement shows little, and RPBE has no dispersion, so it binds large fragments too weakly. A star marks what is adsorbed. Each fragment is alone in its cell on a clean face, where a film that grows is crowded and rough. Energies are electronic, with no zero-point energy unless they say so. Against 9 binding energies of H, O and small molecules on Ru, Rh and Ir, derived from measurements, the mean absolute error was 0.33 eV (29% of the mean size) in rev-vdW-DF2, 0.49 (43%) in r²SCAN+rVV10, 0.33 (29%) in optB88-vdW and 0.29 (25%) in RPBE. In rev-vdW-DF2, all of them were too strong. RPBE's error is mostly that of NH₃ and two alkanes, which it binds too weakly or not at all. In rev-vdW-DF2, 7 differences between them of over 0.2 eV (0.61 on average) were 25% off, and 100% had the right sign. So rev-vdW-DF2 missed our pass mark (0.2 eV and 25%, with differences under 50% off and 85% right in sign). Trends between faces are barely tested. No measured case had a halogen, a precursor or a large ligand, or was on Mo or a compound. In all 26 whole reactions that were checked against tabulated enthalpies (of metal halides, carbonyls and RuO₄), all four methods put the way from the gaseous precursor to the film too far uphill, by a mean 1.6 to 1.9 eV a molecule (47% to 57% of the mean size). Their spread doesn't show this error, and how it's shared among the steps is unknown."], "members": [{"member": "Ir(111)", "rev-vdW-DF2": -0.18, "r²SCAN+rVV10": -0.25, "optB88-vdW": -0.1, "RPBE": 0.08}, {"member": "Ir(211)", "rev-vdW-DF2": -0.35, "r²SCAN+rVV10": -0.42, "optB88-vdW": -0.22, "RPBE": -0.04}], "agreement": {"margin": 0.05, "all methods but RPBE": {"on_each_member's_sign": {"agree": 2, "disagree": 0}, "on_each_pair's_order": {"agree": 1, "disagree": 0}}, "all methods": {"on_each_member's_sign": {"agree": 0, "disagree": 1, "too_close_to_tell": 1}, "on_each_pair's_order": {"agree": 1, "disagree": 0}}, "r²SCAN+rVV10 against rev-vdW-DF2": {"on_each_member's_sign": {"agree": 2, "disagree": 0}, "on_each_pair's_order": {"agree": 1, "disagree": 0}, "mean_difference": -0.07, "mean_absolute_difference_as_percent_of_the_mean_size": 26.4, "mean_absolute_difference_in_changes_between_members_as_percent_of_their_mean_size": 0.0}, "optB88-vdW against rev-vdW-DF2": {"on_each_member's_sign": {"agree": 2, "disagree": 0}, "on_each_pair's_order": {"agree": 1, "disagree": 0}, "mean_difference": 0.105, "mean_absolute_difference_as_percent_of_the_mean_size": 39.6, "mean_absolute_difference_in_changes_between_members_as_percent_of_their_mean_size": 29.4}, "RPBE against rev-vdW-DF2": {"on_each_member's_sign": {"agree": 0, "disagree": 1, "too_close_to_tell": 1}, "on_each_pair's_order": {"agree": 1, "disagree": 0}, "mean_difference": 0.285, "mean_absolute_difference_as_percent_of_the_mean_size": 107.5, "mean_absolute_difference_in_changes_between_members_as_percent_of_their_mean_size": 29.4}}}, {"quantity": "the barrier, as the rise from the reactants to the highest of them, the top and the products, in eV", "methods_and_checks": ["Plane-wave PAW DFT. rev-vdW-DF2 made the structures and vibrations, from starts that learned potentials proposed, and r²SCAN+rVV10, optB88-vdW and RPBE are single points on those structures. optB88-vdW is close kin to rev-vdW-DF2, so their agreement shows little, and RPBE has no dispersion, so it binds large fragments too weakly. A star marks what is adsorbed. Each fragment is alone in its cell on a clean face, where a film that grows is crowded and rough. Energies are electronic, with no zero-point energy unless they say so. Against 15 barriers of small molecules on Ru, Rh, Ir and NiAl, derived from measurements (three are those of functionals that match molecular beams, one of them RPBE), the mean absolute error was 0.41 eV (46% of the mean size) in rev-vdW-DF2, 0.50 (55%) in r²SCAN+rVV10, 0.35 (39%) in optB88-vdW and 0.16 (18%) in RPBE. On average rev-vdW-DF2 put the 7 from the gas 0.56 eV (77%) too low, the 5 splittings on the surface 0.29 eV (31%) too low and the 3 recombinations 0.28 eV (22%) too high. In rev-vdW-DF2, 29 differences between them of over 0.2 eV (0.87 on average) were 58% off, and 86% had the right sign. So rev-vdW-DF2 missed our pass mark (0.2 eV and 25%, with differences under 50% off and 85% right in sign). RPBE met it. Trends between faces are barely tested. No measured case had a halogen, a precursor or a large ligand, or was on Mo or a silicide. In all 26 whole reactions that were checked against tabulated enthalpies (of metal halides, carbonyls and RuO₄), all four methods put the way from the gaseous precursor to the film too far uphill, by a mean 1.6 to 1.9 eV a molecule (47% to 57% of the mean size). Their spread doesn't show this error, and how it's shared among the steps is unknown."], "members": [{"member": "Ir(111)", "rev-vdW-DF2": 0.9, "r²SCAN+rVV10": 0.91, "optB88-vdW": 0.95, "RPBE": 1.09}, {"member": "Ir(211)", "rev-vdW-DF2": 0.76, "r²SCAN+rVV10": 0.81, "optB88-vdW": 0.8, "RPBE": 0.56}], "agreement": {"margin": 0.05, "all methods but RPBE": {"on_each_member's_sign": {"agree": 2, "disagree": 0}, "on_each_pair's_order": {"agree": 1, "disagree": 0}}, "all methods": {"on_each_member's_sign": {"agree": 2, "disagree": 0}, "on_each_pair's_order": {"agree": 1, "disagree": 0}}, "r²SCAN+rVV10 against rev-vdW-DF2": {"on_each_member's_sign": {"agree": 2, "disagree": 0}, "on_each_pair's_order": {"agree": 1, "disagree": 0}, "mean_difference": 0.03, "mean_absolute_difference_as_percent_of_the_mean_size": 3.6, "mean_absolute_difference_in_changes_between_members_as_percent_of_their_mean_size": 28.6}, "optB88-vdW against rev-vdW-DF2": {"on_each_member's_sign": {"agree": 2, "disagree": 0}, "on_each_pair's_order": {"agree": 1, "disagree": 0}, "mean_difference": 0.045, "mean_absolute_difference_as_percent_of_the_mean_size": 5.4, "mean_absolute_difference_in_changes_between_members_as_percent_of_their_mean_size": 7.1}, "RPBE against rev-vdW-DF2": {"on_each_member's_sign": {"agree": 2, "disagree": 0}, "on_each_pair's_order": {"agree": 1, "disagree": 0}, "mean_difference": -0.005, "mean_absolute_difference_as_percent_of_the_mean_size": 23.5, "mean_absolute_difference_in_changes_between_members_as_percent_of_their_mean_size": 278.6}}}]}